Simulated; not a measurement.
{"formula": "SrLaO2I", "space_group": "Cmcm", "property": "electric field gradients and quadrupole couplings", "method": {"name": "r²SCAN+rVV10", "program": "dft", "known_error": "In our tests on 74 crystals, 83 quadrupole couplings of various elements lay typically 10% from the measured ones, and within 25% four times in five, though small ones can be far off."}, "notes": ["The gradients are for atoms at rest. Vzz is the tensor's principal value of largest size. A coupling is the size of eQVzz/h, for the isotope's tabulated quadrupole moment Q (Stone, IAEA, INDC(NDS)-0833, 2021).", "Spin–orbit coupling is left out, which can move the gradients at and beside I. In our tests it moved some heavy elements' by next to nothing, and Bi's in Bi₂Se₃ by over half.", "The remaining notes are on the crystal's structure and ground state.", "The gap in r²SCAN+rVV10 is typically 20 to 30% too narrow, by our tests."], "caution": "The crystal's structure or ground state is in some doubt; see the notes after the results.", "structure": {"cell": {"a": 5.979, "b": 13.464, "c": 5.952}, "sites": [["Sr", "4c", 0, 0.0826, 0.25], ["La", "4c", 0, 0.4222, 0.25], ["O", "8e", 0.2629, 0, 0], ["I", "4c", 0, 0.7517, 0.25]], "relaxed_in": "r²SCAN+rVV10", "starting_structure": "a calculated one, made by putting other elements into a structure from the Materials Project or the Crystallography Open Database and relaxing it with the learned potential PET-OMat"}, "values": {"sites": {"Sr": {"Vzz_1e21_V_per_m2": 9.46, "asymmetry": 0.14, "isotope": "87Sr", "quadrupole_coupling_size_MHz": 69.8, "highest_NQR_line_MHz": 11.6}, "La": {"Vzz_1e21_V_per_m2": 17.7, "asymmetry": 0.16, "isotope": "139La", "quadrupole_coupling_size_MHz": 88.1, "highest_NQR_line_MHz": 18.8}, "O": {"Vzz_1e21_V_per_m2": 1.03, "asymmetry": 0.2, "isotope": "17O", "quadrupole_coupling_size_MHz": 0.638, "highest_NQR_line_MHz": 0.19}, "I": {"Vzz_1e21_V_per_m2": -4.35, "asymmetry": 0.07, "Vzz_axis": "along b", "isotope": "127I", "quadrupole_coupling_size_MHz": 72.4, "highest_NQR_line_MHz": 21.7}}}, "ground_state": {"method": "r²SCAN+rVV10", "program": "dft", "energy_above_hull_meV_per_atom": 0, "magnetic_order": "none"}, "notes_on_the_results": {"notes": ["By Löwdin's projections, I's p orbital along the axis of Vzz holds 1.78 electrons, and the two across it 1.79 each on average. These counts move charge from anions to cations, so they compare only between sites with like neighbours, and to about 0.03 electron. In our tests an imbalance of under 0.2 electron followed the gradient poorly.", "The remaining notes are on the crystal's structure and ground state.", "Learned potentials relaxed some other structures of this formula and put them higher, and DFT didn't calculate them, so one may still be lower."]}, "run_times": {"this_property": ["r²SCAN+rVV10 single point with electric field gradients (10 atoms, 160 k-points): 19 s on 4 vCPUs (AMD EPYC).", "r²SCAN+rVV10 single point (10 atoms, 160 k-points): 28 s on 4 vCPUs (AMD EPYC).", "Together these used 3.1 vCPU-minutes."]}}